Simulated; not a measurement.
{"formula": "LiAg2SbCl6", "space_group": "R3", "property": "refractive index and optical absorption", "method": {"name": "r²SCAN by independent particles, moved to HSE06's gap, without excitons, local fields, phonons or spin–orbit coupling", "program": "dft", "known_error": "In our tests on 54 crystals with direct gaps over 1.2 eV, it missed the refractive index measured below the gap by 3% on average, while Abbe numbers were about a quarter too high, and absorption near the edge was often only half the measured."}, "notes": ["If p, d or f levels of Sb form a band edge, spin–orbit coupling mixes them, which can brighten a weak or forbidden transition, though not one that parity forbids.", "The onsets rest on HSE06's gap, which is too narrow in such halides, and leave out excitons, which lower a real edge and so take back part of that error. In our tests on five, that gap lay from 1.5 eV under the measured edge of absorption to 0.3 above it.", "Coordinates of k are in the reciprocal axes of the conventional cell.", "The remaining notes are on the crystal's structure and ground state.", "r²SCAN puts Cu's and Ag's filled d levels too high, so such a compound's gap is typically 1 to 2 eV too narrow, and can close.", "With spin–orbit coupling a gap in r²SCAN is usually too narrow, so it needn't be nearer the real one than the gap without."], "caution": "Some of these results are doubtful; see the notes after them.", "structure": {"cell": {"a": 6.811, "c": 17.917}, "sites": [["Li", "3a", 0, 0, 0], ["Ag", "3a", 0, 0, 0.2053], ["Ag", "3a", 0, 0, 0.7143], ["Sb", "3a", 0, 0, 0.5034], ["Cl", "9b", 0.0119, 0.6425, 0.2589], ["Cl", "9b", 0.0202, 0.3753, 0.7561]], "relaxed_in": "r²SCAN", "starting_structure": "a calculated one from the Alexandria database"}, "values": {"refractive_index_at_long_wavelengths": 2.04, "electronic_permittivity": 4.18, "refractive_index_at_589_nm": 2.12, "refractive_index_at_589_nm_by_polarisation": {"across c": 2.14, "along c": 2.09}, "birefringence_at_long_wavelengths": 0.04, "birefringence_at_589_nm": 0.046, "abbe_number": 17, "onset_of_direct_absorption_at_1_per_μm_eV": 4.18, "onset_above_band_gap_eV": 0.15, "onset_of_direct_absorption_at_10_per_μm_eV": 4.21, "direct_absorption_at_589_nm_per_μm": 0, "efficiency_of_an_ideal_solar_cell_0.5_μm_thick_by_direct_absorption_percent": 0.0}, "ground_state": {"method": "r²SCAN", "program": "dft", "energy_above_hull_meV_per_atom": 42, "magnetic_order": "none"}, "notes_on_the_results": {"notes": ["Every transition is moved up by 0.72 eV, which makes the least direct gap 4.18 eV, as in HSE06. The band gap in HSE06 is 4.03 eV, and without phonons nothing is absorbed between the two.", "The transition across r²SCAN's least direct gap, at a point near k = (0, 0, 0.33), is weak: its Kane energy 2|p|²/m is 0.80 eV, as a mean over polarisations (1.2 across c and 0.00 along c). That is summed over the 2 transitions within about 0.03 eV of the lowest. The first transition at that point whose mean Kane energy is 1 eV or more lies 0.66 eV higher. But absorption is strong just above that gap, so the transition across the least direct gap doesn't describe the edge.", "Up to 11 eV, the mean ε₂, smoothed by 0.1 eV, has peaks of 6.7 at 4.6 eV, 5.2 at 7.1 eV and 3.8 at 8.9 eV.", "Spin–orbit coupling, which is left out, narrows the least direct gap by 0.22 eV, and may move the onsets by as much.", "The remaining notes are on the crystal's structure and ground state.", "The crystal's relaxation moved far from the starting structure."]}, "run_times": {"this_property": ["HSE06 single point with band energies (10 atoms, 3×3×3 k-mesh, bands at 6 k-points): 30 s on 16 vCPUs (Intel Xeon).", "r²SCAN single point with independent-particle optics (10 atoms, 4×4×4 k-mesh, 94 bands, k·p interpolation between the k-points): 39 s on 4 vCPUs (Intel Xeon).", "r²SCAN single point with independent-particle optics (10 atoms, 4×4×4 k-mesh, 1 k-point for the optics, 21 empty bands): 17 s on 4 vCPUs (Intel Xeon).", "Together these used 12 vCPU-minutes."]}}